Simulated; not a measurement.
{"formula": "Ca5PuTe6", "space_group": "C2/m", "property": "magnetic ground state among collinear orders", "method": {"name": "r²SCAN+rVV10", "program": "dft", "known_error": "On compounds of Ce, Yb and the actinides in our tests, it told rightly whether a magnet has a net moment or is an antiferromagnet in 29 of 41, and gave moments to 30 of 43 that have no magnetic order."}, "notes": ["The moments are spins alone, and a site's is that within a sphere whose radius is about 0.4 of its atom's shortest bond.", "The values with spin–orbit coupling rest on a further run, with no atom moved and the spins started along c. All the others leave it out. A small change in an actinide's spin doesn't show that the coupling matters little.", "The polarisation is averaged over about 0.1 eV.", "A partly filled 5f shell has several states in r²SCAN, and a calculation can end in one that is up to 0.1 eV per atom above the lowest, with another gap and another ranking of the magnetic orders. In our tests, r²SCAN's volumes for metals with moments on plutonium ran from 6% too small to 10% too large.", "The moments on plutonium are the spins alone, without the orbital moment, which opposes the spin and is usually as large or larger. The real moments on plutonium, and their order, may be quite different, and in many such metals they vanish. With five 5f electrons plutonium's real moment is about 1 μB at most, and with six it is zero, so a larger spin here doesn't mean a larger real moment.", "r²SCAN+rVV10 can give a metal moments that are too large, or that the real one lacks, and can choose the wrong order."], "caution": "Some of these results are doubtful; see the notes after them.", "values": {"magnetic_order": "ferromagnetic", "kind_of_order_is_decided_in_this_method": true, "net_moment_μB_per_formula_unit": 5.91, "magnetisation_T": 0.18, "site_moments_μB": {"Pu": 5.42}, "spin_polarisation_at_fermi_level_percent": 79, "with_spin_orbit": {"sizes_of_spin_moments_μB": {"Pu": 5.21}, "net_spin_moment_μB_per_formula_unit": 5.66}, "without_it_on_the_same_k_points": {"sizes_of_spin_moments_μB": {"Pu": 5.42}, "net_spin_moment_μB_per_formula_unit": 5.85}, "list_of_orders": [{"order": "spins opposed in 2/3 of the Pu–Pu pairs at 7.78 Å", "energy_meV_per_magnetic_atom": -0.8}, {"order": "parallel spins", "energy_meV_per_magnetic_atom": 0}, {"order": "spins opposed in 1/3 of the Pu–Pu pairs at 7.78 Å", "energy_meV_per_magnetic_atom": 1.9}, {"order": "spins opposed in all of the Pu–Pu pairs at 7.78 Å", "energy_meV_per_magnetic_atom": 3.7}]}, "structure": {"cell": {"a": 7.79, "b": 13.488, "c": 7.775, "beta": 109.55}, "sites": [["Ca", "2a", 0, 0, 0], ["Ca", "4g", 0, 0.334, 0], ["Ca", "4h", 0, 0.1668, 0.5], ["Pu", "2d", 0, 0.5, 0.5], ["Te", "4i", 0.2478, 0, 0.7513], ["Te", "8j", 0.2484, 0.1678, 0.2483]], "relaxed_in": "r²SCAN+rVV10", "starting_structure": "a calculated one from the Alexandria database"}, "ground_state": {"method": "r²SCAN+rVV10", "program": "dft", "energy_above_hull_meV_per_atom": 24}, "notes_on_the_results": {"notes": ["By their coarse meshes of k-points, the list's energies can be several meV off.", "This is the lowest state found from six collinear starts. The list's distances and energies, per Pu, are from rougher runs with fewer k-points, on the structure relaxed from parallel spins. With the full k-points, and relaxed only where that promised a gain, the best other state lies 6.3 meV per Pu higher. The list leaves out further states, from +6.3 up.", "It isn't a half-metal: the minority spin has a gap of 1.89 eV, but the Fermi level lies 0.16 eV above it. DFT can miss strong correlation in the 5f bands of plutonium, so the real states at the Fermi level may be quite different."]}}